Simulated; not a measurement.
{"formula": "Ag2O", "space_group": "Pn-3m", "property": "surface energy and band edges", "of": {"face": "(1 1 1)", "termination": "O, with 4 Ag at 0.69 Å beneath it as cut"}, "method": {"name": "r²SCAN on a slab, with HSE06 for the band edges that are marked so", "program": "dft", "known_error": "In our tests on ten faces, ionisation energies were on average 0.4 eV off in HSE06 and 0.8 in r²SCAN, and up to 1.1 and 1.7 too low (MgO), and seven faces' affinities 0.3 and 0.4 eV off on average, and up to 0.9 and 1.2; the surface energy is untested."}, "notes": ["The cut breaks 5.1 Ag–O (2.06 Å) bonds per nm², for the two new faces together.", "The slab is bare and stoichiometric. A learned potential (PET-OMat) chose its cut and starting positions, from which r²SCAN relaxed it, with its middle held. A reconstruction may have been missed.", "The remaining notes are on the crystal's structure and ground state.", "r²SCAN puts Cu's and Ag's filled d levels too high, so such a compound's gap is typically 0.8 to 1.5 eV too narrow, and can close."], "caution": "Some of these results are doubtful; see the notes after them.", "values": {"surface_energy_J_per_m2": 0.54, "ionisation_energy_eV": 5.15, "electron_affinity_eV": 4.91, "ionisation_energy_hse06_eV": 5.67, "electron_affinity_hse06_eV": 4.53, "gap_at_face_eV": 0.24, "tensile_surface_stress_averaged_over_directions_N_per_m": 0.7, "outer_atoms_move_out_from_slab_middle_A": {"O": -0.15}}, "structure": {"origin_choice": 2, "cell": {"a": 4.757}, "sites": [["Ag", "4b", 0, 0, 0], ["O", "2a", 0.25, 0.25, 0.25]], "relaxed_in": "r²SCAN", "starting_structure": "a measured one from the Crystallography Open Database", "slab": {"atoms": 84, "thickness_A": 19.2, "surface_cell": {"a": 6.73, "b": 11.65, "gamma": 90.0}}}, "ground_state": {"method": "r²SCAN", "program": "dft", "energy_above_hull_meV_per_atom": 0, "magnetic_order": "none"}, "notes_on_the_results": {"notes": ["Relaxing doubles the face's cell.", "It moves Ag atoms by up to 1.3 Å, so the values are of a face that has rearranged, and may no longer end as it was cut."]}, "run_times": {"this_property": ["The learned potential PET-OMat, first guess at the structure, which DFT may not use (6 atoms): 9 s on 4 vCPUs (AMD EPYC).", "The learned potential PET-OMat, screening and relaxations of candidate slabs, 3 runs (at most 128 atoms): from 1.9 min (1 face) to 5.2 min (8 faces) on 16 vCPUs (AMD EPYC), summing to 11 min.", "r²SCAN relaxation in a fixed cell, 8 runs (cell with vacuum): from 74 s (60 atoms, 8 k-points, 5 steps) to 14 min (132 atoms, 6 k-points, 8 steps) on 16 vCPUs (AMD EPYC), summing to 36 min.", "r²SCAN single point, 14 runs: from 21 s (12 atoms, 198 k-points) to 5.6 min (132 atoms, 9 k-points, cell with vacuum) on 16 vCPUs, summing to 35 min.", "r²SCAN single point, 3 runs: from 13 s (12 atoms, 160 k-points) to 37 s (12 atoms, 195 k-points) on 4 vCPUs (AMD EPYC), summing to 70 s.", "r²SCAN single point with band energies, 3 runs (cell with vacuum): from 4.5 min (84 atoms, 15 k-points, bands at 17 k-points) to 11 min (132 atoms, 9 k-points, bands at 14 k-points) on 16 vCPUs (AMD EPYC), summing to 21 min.", "r²SCAN single point with band energies, 2 runs (6 atoms, bands at 1 k-point): 6 s (128 k-points) and 6 s (256 k-points) on 4 vCPUs (AMD EPYC).", "HSE06 single point (6 atoms, 128 k-points): 11 s on 16 vCPUs (AMD EPYC).", "HSE06 single point (60 atoms, 6 k-points, cell with vacuum): 35 min on 32 vCPUs (AMD EPYC).", "Together these used 46 vCPU-hours.", "These runs were for 5 cuts of its faces together."]}}